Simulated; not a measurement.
{"formula": "Ti6PtIn", "space_group": "Pm-3", "property": "magnetic moments under pressure", "method": {"name": "r²SCAN, from cells of slightly less and more volume with the shape and atoms relaxed, at 0 K", "program": "dft", "known_error": "In our tests of r²SCAN on three strongly magnetic metals, the net moment's fall with pressure was within 12% of the measured one in two of them, but three times too small in YFe₂, and in 29 crystals whose d ln m/d ln V was 1 or more, another meta-GGA found no magnetic order in half, and typically differed by a factor of two in the rest."}, "notes": ["The values leave out spin–orbit coupling."], "caution": "The crystal's structure or ground state is in some doubt; see the notes after the results.", "structure": {"cell": {"a": 5.128}, "sites": [["Ti", "6f", 0.2389, 0, 0.5], ["Pt", "1a", 0, 0, 0], ["In", "1b", 0.5, 0.5, 0.5]], "relaxed_in": "r²SCAN", "starting_structure": "a calculated one from the Open Quantum Materials Database"}, "values": {"log_moment_slope_with_log_volume": 6.8, "hydrostatic_bulk_modulus_GPa": 130}, "ground_state": {"method": "r²SCAN", "program": "dft", "energy_above_hull_meV_per_atom": 31, "magnetic_order": "antiferromagnetic", "kind_of_order_is_decided_in_this_method": false}, "notes_on_the_results": {"notes": ["With 2% less and more volume (steps of 0.02 in ln V), and the shape and atoms relaxed, in the same magnetic order, the pressure changes by +2.70 and −2.48 GPa, which is a bulk modulus of 130 GPa.", "The integral of the spin density's size, which is 0.33 μB per atom, changes by −14.32% when squeezed and by +12.89% when stretched, so d ln m/d ln V is 6.80.", "The remaining notes are on the crystal's structure and ground state.", "The magnetic order is undecided, since the lowest states are too close to rank with confidence. DFT often gives a metal weak moments that the real one lacks, so this one's may not be real."]}, "run_times": {"this_property": ["r²SCAN relaxation in a fixed cell, 5 runs (16 atoms, 7×7×7 k-mesh, spin-polarised): from 42 s (1 step) to 87 s (3 steps) on 16 vCPUs (AMD EPYC), summing to 5.3 min."]}}